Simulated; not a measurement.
{"formula": "Rb2KBiF6", "space_group": "Fm-3m", "property": "surface energy and band edges", "of": {"face": "(1 0 0)", "termination": "half a plane of Rb, with F at 0.13 Å beneath it as cut"}, "method": {"name": "r²SCAN on a slab, with HSE06 for the band edges that are marked so", "program": "dft", "known_error": "In our tests on ten faces, ionisation energies were on average 0.4 eV off in HSE06 and 0.8 in r²SCAN, and up to 1.1 and 1.7 too low (MgO), and seven faces' affinities 0.3 and 0.4 eV off on average, and up to 0.9 and 1.2; the surface energy is untested."}, "notes": ["The cut leaves half of one plane on each side, and a face that ends in a whole plane can have very different values.", "The cut breaks 26.7 Rb–F (3.36 Å) and 4.4 K–F (2.50 Å) bonds per nm², for the two new faces together.", "The slab is bare and stoichiometric. A learned potential (PET-OMat) chose its cut and starting positions, from which r²SCAN relaxed it, with its middle held. A reconstruction may have been missed.", "The remaining notes are on the crystal's structure and ground state.", "A real form can lie above another if it is made at high pressure or temperature. DFT can also misrank two forms, as r²SCAN puts rutile above anatase, and hcp Co above bcc.", "Without spin–orbit coupling, the gap in r²SCAN of a compound of Pb, Bi or Po can be far wider than the real one, as it is in PbTe and Bi₂Te₃.", "With spin–orbit coupling a gap in r²SCAN is usually too narrow, so it needn't be nearer the real one than the gap without."], "caution": "Some of these results are doubtful; see the notes after them.", "structure": {"cell": {"a": 9.486}, "sites": [["Rb", "8c", 0.25, 0.25, 0.25], ["K", "4a", 0, 0, 0], ["Bi", "4b", 0.5, 0.5, 0.5], ["F", "24e", 0.2633, 0, 0]], "relaxed_in": "r²SCAN", "starting_structure": "a measured one from the Crystallography Open Database", "slab": {"atoms": 50, "thickness_A": 23.7, "surface_cell": {"a": 6.71, "b": 6.71, "gamma": 90.0}}}, "values": {"surface_energy_J_per_m2": null, "ionisation_energy_eV": 5.19, "electron_affinity_eV": -0.1, "ionisation_energy_hse06_eV": 5.88, "electron_affinity_hse06_eV": -0.25, "tensile_surface_stress_averaged_over_directions_N_per_m": -0.1, "outer_atoms_move_out_from_slab_middle_A": {"Rb": -0.59}}, "ground_state": {"method": "r²SCAN", "program": "dft", "energy_above_hull_meV_per_atom": 50, "magnetic_order": "none"}, "notes_on_the_results": {"notes": ["Relaxed in a learned potential, the crystal would itself distort in this face's cell. That may have lowered the surface energy by up to 0.24 J/m², so it isn't given as a value. The slab's free planes may have distorted too, so its other values are less sure.", "The slab's lowest empty level lies 0.6 eV below the crystal's conduction band. It isn't counted as a state of the face, since it is bound by under 0.7 eV, if at all, and so probably spreads into the vacuum.", "The values leave out spin–orbit coupling, which takes the crystal's gap from 5.28 to 4.53 eV, and can move both band edges.", "Another cut of this face, which the learned potential puts about as low or lower, wasn't calculated to the end or failed a check.", "The remaining notes are on the crystal's structure and ground state.", "Another structure of this formula, one from Alexandria in space group P2_1/c, lies 43 meV per atom below the crystal."]}, "run_times": {"this_property": ["The learned potential PET-OMat, first guess at the structure, which DFT may not use (10 atoms): 9 s on 4 vCPUs (AMD EPYC).", "The learned potential PET-OMat, screening and relaxations of candidate slabs, 3 runs (at most 128 atoms): from 3.1 min (1 face) to 11 min (7 faces) on 16 vCPUs (AMD EPYC), summing to 18 min.", "r²SCAN single point, 10 runs: from 6 s (10 atoms, 54 k-points) to 72 s (50 atoms, 9 k-points, cell with vacuum) on 4 vCPUs (Intel Xeon), summing to 5.7 min.", "r²SCAN single point, 4 runs (cell with vacuum): from 13 s (50 atoms, 9 k-points) to 31 s (60 atoms, 9 k-points) on 16 vCPUs (Intel Xeon), summing to 91 s.", "r²SCAN relaxation in a fixed cell, 7 runs (cell with vacuum): from 16 s (30 atoms, 9 k-points, 6 steps) to 83 s (50 atoms, 9 k-points, 5 steps) on 16 vCPUs (Intel Xeon), summing to 4.5 min.", "r²SCAN single point with band energies, 3 runs (9 k-points, cell with vacuum): from 26 s (50 atoms, bands at 10 k-points) to 72 s (60 atoms, bands at 14 k-points) on 16 vCPUs (Intel Xeon), summing to 2.4 min.", "r²SCAN single point with band energies (10 atoms, 3×3×3 k-mesh, bands at 1 k-point): 8 s on 4 vCPUs (Intel Xeon).", "HSE06 single point with band energies (10 atoms, 3×3×3 k-mesh, bands at 2 k-points): 11 s on 16 vCPUs (Intel Xeon).", "HSE06 single point, 3 runs (4 k-points, cell with vacuum): from 24 s (30 atoms) to 63 s (40 atoms) on 16 vCPUs (Intel Xeon), summing to 1.9 min.", "Together these used 8.1 vCPU-hours.", "These runs were for 4 cuts of its faces together."]}}